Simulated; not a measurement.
{"formula": "EuCoO3", "space_group": "Pnma", "property": "a calculation that gave no result", "of": {"calculation": "the spins' linear response", "settings": {"transition": "Curie", "functional": "r2SCAN+U"}}, "method": {"name": "the spins' linear response, for the crystal as relaxed in r²SCAN+U (U = 2.3 eV on Co)", "program": "dft"}, "notes": ["The remaining notes are on the crystal's structure and ground state.", "r²SCAN puts Eu's filled 4f levels too high, which narrows the gap of a compound of divalent Eu or closes it, and its volume can be 5% too small. It also binds trivalent Eu too weakly, by about 0.6 eV for each Eu atom beyond its usual error, in our test against measurement.", "Beside the open 4f shell of trivalent Ce, Eu or Yb, the gap in r²SCAN+U usually opens at the 4f levels, and was 4 to 8 times too narrow in our tests on five oxides.", "r²SCAN+U can choose the wrong magnetic order, or give one to a crystal that really has none."], "caution": "The crystal's structure or ground state is in some doubt; see the notes after the results.", "structure": {"cell": {"a": 5.31, "b": 7.557, "c": 5.286}, "sites": [["Eu", "4c", 0.0386, 0.25, 0.4958], ["Co", "4a", 0, 0, 0], ["O", "4c", -0.012, 0.25, 0.93], ["O", "8d", 0.2012, 0.5354, 0.7007]], "relaxed_in": "r²SCAN+U (U = 2.3 eV on Co)", "starting_structure": "a calculated one from the Open Quantum Materials Database"}, "ground_state": {"method": "r²SCAN+U", "program": "dft", "energy_above_hull_meV_per_atom": 5, "magnetic_order": "ferromagnetic"}, "notes_on_the_results": {"notes": ["The calculation in r²SCAN+U (U = 2.3 eV on Co and 5.4 eV on Eu) gave no ordering temperature. The response couldn't be completed, as happens where a moment dies on the finer mesh or the state is unstable, so there are no values.", "The remaining notes are on the crystal's structure and ground state.", "Its Eu has a moment of about 6 μB, which marks it as trivalent, or nearly so. The real trivalent ion has no moment in its ground state, since its orbital moment, which is left out here, cancels its spin. r²SCAN+U also puts its one empty majority-spin 4f level at or just above the Fermi level, which closes any real gap or makes it far too narrow."]}, "run_times": {"this_calculation": ["r²SCAN+U single point (20 atoms, 72 k-points, spin-polarised, light settings): 46 s on 4 vCPUs (Intel Xeon).", "r²SCAN+U single point with exchange couplings, stopped by an error (20 atoms, 96 k-points, spin-polarised): 7.6 min on 16 vCPUs (Intel Xeon).", "Together these used 2.1 vCPU-hours."]}}